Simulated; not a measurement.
{"formula": "Tl4N2Br5", "space_group": "C2/m", "property": "Bader charges", "method": {"name": "r²SCAN+rVV10, with Bader's analysis of the density", "program": "our DFT code", "known_error": "In our tests on over 100 crystals, our DFT code's and VASP's mean charges of an element differed by 0.01 e in the median, and by about 0.3 e at most, in perchlorates, where our DFT code's match a calculation with all the electrons."}, "notes": ["A Bader charge is not an oxidation state: in a salt it's usually smaller, and in an alloy it also counts how the atoms share the space.", "Our own script averages the atoms' charges, and gives any maximum of the density on a bond between two like atoms of a non-metal or metalloid to those atoms.", "Electrons between the atoms, as in an electride, count as an atom's unless the density has a maximum there.", "The values leave out spin–orbit coupling."], "caution": "The crystal's structure or ground state is in some doubt; see the notes after the results.", "values": {"mean_charges_e": {"Tl": 0.74, "N": -0.04, "Br": -0.58}, "mean_basin_volumes_Å3": {"Tl": 29.3, "N": 14.7, "Br": 35.0}}, "structure": {"cell": {"a": 15.904, "b": 4.995, "c": 8.686, "beta": 111.37}, "sites": [["Tl", "4i", 0.1825, 0, 0.2814], ["Tl", "4i", 0.4065, 0, 0.1754], ["N", "4i", 0.0048, 0, 0.5657], ["Br", "2a", 0, 0, 0], ["Br", "4i", 0.2291, 0, 0.8284], ["Br", "4i", 0.3715, 0, 0.5581]], "relaxed_in": "r²SCAN+rVV10", "starting_structure": "a calculated one from the Alexandria database"}, "ground_state": {"method": "r²SCAN+rVV10", "program": "our DFT code", "energy_above_hull_meV_per_atom": 65, "magnetic_order": "none"}, "notes_on_the_results": {"notes": ["The remaining notes are on the crystal's structure and ground state.", "The crystal's relaxation moved far from the starting structure."]}, "run_times": {"this_property": ["Our DFT code, r²SCAN+rVV10 single point with Bader charges (11 atoms, 288 k-points): 57 s on 16 vCPUs (Intel Xeon)."]}}